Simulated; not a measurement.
{"formula": "MgNH", "space_group": "P6/m", "property": "point defect", "of": {"defect": "Si on N's site", "site_is_one_of": [["N", "6j", 0.1376, 0.632, 0], ["N", "6k", 0.0756, 0.3459, 0.5]]}, "method": {"name": "HSE06 supercell at one k-point, with the atoms held where r²SCAN left them after a search in PBEsol, and corrected for its size", "program": "VASP 6.6.1, with our DFT code for the band gap and the permittivities, and pydefect 0.10.1 for the correction"}, "notes": ["Charges from +3 to −1 were calculated, in a supercell of 108 atoms whose images lie 11.0 Å apart. There, at one mean-value k-point, away from Γ, VASP relaxed 20 defect structures with PBEsol, and then, with r²SCAN, the best at each charge that the defect held. A relaxation stops, often at its first step in the second functional, once it is predicted to gain under 4 meV more in the first or 8 meV in the second, and that gain is counted. One that runs out of steps may have up to 50 meV left. The size correction (after Kumagai and Oba) uses a static permittivity of 5.3 to 7.4 by axis.", "The remaining notes are on the crystal's structure and ground state.", "A real form can lie above another if it is made at high pressure or temperature. DFT can also misrank two forms, as r²SCAN puts rutile above anatase, and hcp Co above bcc.", "The gap in r²SCAN is typically 20 to 30% too narrow, by our tests."], "caution": "Some of these results are doubtful; see the notes after them.", "values": {"host_band_gap_eV": 3.51, "stable_charges": [3, 1, 0, -1], "further_charges_may_be_stable": true, "transition_levels": [{"charges": "+3/+1", "above_valence_band_eV": 1.76, "below_conduction_band_eV": 1.75}, {"charges": "+1/0", "above_valence_band_eV": 2.0, "below_conduction_band_eV": 1.51}, {"charges": "0/-1", "above_valence_band_eV": 2.8, "below_conduction_band_eV": 0.71}]}, "structure": {"cell": {"a": 11.551, "c": 3.683}, "sites": [["Mg", "6j", 0.0709, 0.4269, 0], ["Mg", "6k", 0.1342, 0.7181, 0.5], ["N", "6j", 0.1376, 0.632, 0], ["N", "6k", 0.0756, 0.3459, 0.5], ["H", "6j", 0.2377, 0.6649, 0], ["H", "6k", 0.0571, 0.2493, 0.5]], "relaxed_in": "r²SCAN", "starting_structure": "a measured one from the Crystallography Open Database"}, "ground_state": {"method": "r²SCAN", "program": "our DFT code", "energy_above_hull_meV_per_atom": 6, "magnetic_order": "none"}, "notes_on_the_results": {"notes": ["VASP then ran HSE06 on five of the defect's structures and on the perfect cell, with the atoms held. Those are the states that were stable in r²SCAN or might become so, and the hybrid hasn't tested any other charge. The valence-band top is the perfect cell's highest level, moved by r²SCAN's step from its k-point to the true top, and the gap of 3.5 eV is HSE06's by our DFT code.", "As the Fermi level rises through the gap, the defect's charge goes from +3 to +1, then 0, then −1. (+3/+1) lies 1.76 eV above the valence-band top and 1.75 eV below the conduction-band bottom. It takes more than one electron at once (negative U), and there the charge +2 lies 0.17 eV higher. (+1/0) lies 2.00 eV above the valence-band top and 1.51 eV below the conduction-band bottom. (0/−1) lies 2.80 eV above the valence-band top and 0.71 eV below the conduction-band bottom.", "Counting from the valence-band top, the study from r²SCAN's energies, in the same gap, has (+3/+1) at 1.72 eV; (+1/0) at 1.89 eV; (0/−1) at 2.85 eV.", "At a charge of −1, it has 1 H at 1.54 Å, where N had 1 H at 1.03 Å, and lies 1.1 Å off the site, and one H atom has moved 1.4 Å off its site. At a charge of 0, with one unpaired electron and 57% of the atoms' spin on one Si, it has 1 H at 1.54 Å, where N had 1 H at 1.03 Å, and lies 1.2 Å off the site, and one H atom has moved 1.4 Å off its site. At a charge of +1, it has 1 H at 1.51 Å, where N had 1 H at 1.03 Å, and lies 0.7 Å off the site, and 3 H atoms have moved 1.0 to 1.3 Å off their sites. At a charge of +3, it has 1 H at 1.52 Å and 1 N at 1.84 Å, where N had 1 H at 1.03 Å, and lies 1.8 Å off the site, and one Mg atom has moved 2.3 Å away from the defect's site.", "It didn't settle on every site, so a lower one may have been missed.", "No charge more positive than +3 was calculated, though it may reach one, so a level may be missing. Only the nearest neighbours are listed, so longer bonds may be left out.", "HSE06 often makes so wide a gap too narrow, by a few tenths of an eV or, in the widest, by over 2 eV, so levels may lie further from one edge or both than is given, and one just inside the true gap may be missed.", "The remaining notes are on the crystal's structure and ground state.", "The crystal lies 6 meV per atom above another structure of this formula, one from our own calculations in space group Pnma."], "on_the_method": {"known_error": "Only two deep acceptors' levels were checked, which were 0.06 and 0.13 eV deeper than measured."}}, "run_times": {"this_property": ["Our DFT code, r²SCAN single point (36 atoms, 24 k-points): 11 s on 4 vCPUs (Intel Xeon).", "Our DFT code, HSE06 single point with band energies (36 atoms, 24 k-points, bands at 4 k-points): 2.4 min on 16 vCPUs (Intel Xeon).", "Our DFT code, r²SCAN single point with band energies (36 atoms, 72 k-points, bands at 4 k-points): 7 s on 16 vCPUs (AMD EPYC).", "Our DFT code, r²SCAN DFPT Γ-point phonons, permittivity and Born charges with their ground state (36 atoms, 72 k-points, further k-points of its own for the field's response): 1.7 min on 16 vCPUs (AMD EPYC).", "pydefect, finite-size charge corrections, 28 runs: 2 to 4 s each on 4 vCPUs (AMD EPYC), summing to 73 s.", "Its runs, timed or not, include those on the perfect crystal, and the semilocal search for the defect's structures."]}}